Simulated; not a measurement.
{"formula": "C6H8CuN10O2", "space_group": "P2_1/c", "property": "magnetic ground state among collinear orders", "method": {"name": "r²SCAN+rVV10", "program": "dft", "known_error": "On insulators without a U in our tests, it told rightly whether a magnet has a net moment or is an antiferromagnet in 124 of 135, missed measured ordered moments by 0.4 μB on average, and gave an order to 9 of 22 that really have none. Its competing phases and elements may have used any of our builds. Put on one zero, their energies agreed within 0.13 meV per atom in nine of ten, but about one magnetic run in fifty ended in another state."}, "notes": ["The moments are spins alone, and a site's is that within a sphere whose radius is about 0.4 of its atom's shortest bond.", "A label such as N3 counts that element's sites, in the structure's order.", "r²SCAN binds monovalent Cu in oxides too weakly against divalent Cu and the metal, by about 0.1 eV for each Cu atom in our test against measurement. So it makes Cu₂O unstable against CuO and Cu, though the real one is stable.", "Without a U, the gap in r²SCAN+rVV10 of a compound with moments on an open d shell can be several times too narrow."], "caution": "Some of these results are doubtful; see the notes after them.", "values": {"magnetic_order": "ferromagnetic", "kind_of_order_is_decided_in_this_method": false, "net_moment_μB_per_formula_unit": 1.0, "magnetisation_T": 0.047, "site_moments_μB": {"Cu": 0.69, "O": 0.05, "N3": 0.04}, "list_of_orders": [{"order": "spins opposed in none of the Cu–Cu pairs at 6.49 Å and all at 6.99 Å", "energy_meV_per_magnetic_atom": 0.0}, {"order": "parallel spins", "energy_meV_per_magnetic_atom": 0}, {"order": "spins opposed in half of the Cu–Cu pairs at 6.49 Å and none at 6.99 Å", "energy_meV_per_magnetic_atom": 0.6}, {"order": "spins opposed in half of the Cu–Cu pairs at 6.49 Å and all at 6.99 Å", "energy_meV_per_magnetic_atom": 0.6}, {"order": "spins opposed in all of the Cu–Cu pairs at 6.49 Å and all at 6.99 Å", "energy_meV_per_magnetic_atom": 1.2}]}, "structure": {"cell": {"a": 6.991, "b": 8.934, "c": 9.418, "beta": 123.29}, "sites": [["Cu", "2a", 0, 0, 0], ["C", "4e", 0.2942, 0.1948, 0.9506], ["C", "4e", 0.2837, 0.5186, 0.1333], ["C", "4e", 0.4958, 0.0396, 0.2008], ["O", "4e", 0.3317, 0.5462, 0.657], ["N", "4e", 0.0523, 0.7197, 0.7571], ["N", "4e", 0.0767, 0.1911, 0.2205], ["N", "4e", 0.0822, 0.1455, 0.8897], ["N", "4e", 0.2968, 0.204, 0.3485], ["N", "4e", 0.4871, 0.1529, 0.1028], ["H", "4e", 0.1605, 0.6054, 0.1094], ["H", "4e", 0.2141, 0.0912, 0.6312], ["H", "4e", 0.3187, 0.5212, 0.0339], ["H", "4e", 0.3675, 0.7159, 0.3546]], "relaxed_in": "r²SCAN+rVV10", "starting_structure": "a measured one from the Crystallography Open Database"}, "ground_state": {"method": "r²SCAN+rVV10", "program": "dft", "energy_above_hull_meV_per_atom": 230}, "notes_on_the_results": {"notes": ["By their coarse meshes of k-points, the list's energies can be several meV off.", "The magnetic order is undecided, since the lowest states are too close to rank with confidence. One of them has opposed spins and no net moment, and the values are for another.", "This is the lowest state found from seven collinear starts. The list's distances and energies, per Cu, are from rougher runs with fewer k-points, on the structure relaxed from parallel spins. With the full k-points, and relaxed only where that promised a gain, the best other state lies within 0.1 meV per Cu of it. In the rougher runs, an opposed order at +1.2 meV per Cu has a gap in r²SCAN+rVV10 that is 0.07 eV wider than parallel spins'. The list leaves out further states, from +1.2 up."]}}